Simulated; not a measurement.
{"formula": "Rb2CoCl5", "space_group": "P2/m", "property": "band gap", "method": {"name": "HSE06, without phonons or spin–orbit coupling", "program": "dft", "known_error": "In our tests on 44 magnetic insulators of 3d metals, HSE06 missed the measured gap, mostly an edge of absorption, by 0.7 eV on average, and was usually too wide."}, "notes": ["Whether the gap is direct is judged in the zone of the magnetic cell, which is twice as large as the crystal's primitive cell and folds its bands.", "The remaining notes are on the crystal's structure and ground state.", "r²SCAN+U+rVV10 can choose the wrong magnetic order, or give one to a crystal that really has none.", "With a U, an order of the d orbitals can distort a crystal far more than it really does."], "structure": {"cell": {"a": 4.943, "b": 6.808, "c": 6.783, "beta": 90.17}, "sites": [["Rb", "1a", 0, 0, 0], ["Rb", "1f", 0, 0.5, 0.5], ["Co", "1e", 0.5, 0.5, 0], ["Cl", "1b", 0, 0.5, 0], ["Cl", "4o", 0.498, 0.2622, 0.2371]], "relaxed_in": "r²SCAN+U+rVV10 (U = 2.3 eV on Co)", "starting_structure": "a calculated one, made by putting other elements into a structure from the Materials Project or the Crystallography Open Database and relaxing it with the learned potential PET-OMat"}, "values": {"band_gap_eV": 1.67, "gap_type": "direct", "least_direct_gap_eV": 1.67, "sizes_of_the_largest_moments_within_atomic_spheres_μB": {"Co": 2.06}}, "ground_state": {"method": "r²SCAN+U+rVV10", "program": "dft", "energy_above_hull_meV_per_atom": 52, "band_gap_eV": 0.66, "magnetic_order": "antiferromagnetic"}, "notes_on_the_results": {"notes": ["The remaining notes are on the crystal's structure and ground state.", "The crystal's structure is within 0.1 Å of space group P4/mmm.", "The crystal's relaxation began in space group P4/mmm with 8 atoms in the primitive cell, and didn't keep that symmetry."]}, "run_times": {"this_property": ["HSE06 single point with band energies (16 atoms, 3×3×3 k-mesh, bands at 5 k-points, spin-polarised): 60 s on 16 vCPUs (Intel Xeon)."]}}